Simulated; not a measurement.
{"formula": "Cs2NaMnF6", "space_group": "I4/mmm", "property": "magnetocrystalline anisotropy and orbital moments", "method": {"name": "r²SCAN with spin–orbit coupling, in the projected form, by second variation", "program": "dft", "known_error": "Our tests hardly cover such a crystal, and so don't give its error. r²SCAN has no unique form for spins that can tilt. On 60 random magnets with small cells, in the DFT code but with older PAW data and coarser k-meshes, the spin–orbit part in its multicollinear form, which we trust less, differed from the projected form's by a median of 21%, and had the other sign for 6. In the projected form, second variation came within 10% of self-consistent runs for 56 of the 58 of those that had both."}, "notes": ["These values belong to the calculated collinear order, which may well not be the real one, and another order would have others.", "The anisotropy field is 2K/M, the magnetic hardness is √(K/μ₀M²), and the bound on the energy product is for a coercivity as large as that field.", "None of the insulators with first-row d³ or high-spin d⁵ ions that we set against measurement had a measured anisotropy over 0.3 meV per magnetic atom. Where the calculated one was larger, PBE and r²SCAN have differed by as much as a factor of two or three.", "An element's sites are numbered as they come in the structure.", "The remaining notes are on the crystal's structure and ground state.", "In our tests on five chlorides and bromides, the gap in r²SCAN with a U was up to 1.5 eV too narrow. We have tested no fluoride, whose gap may be several eV too narrow.", "r²SCAN+U can choose the wrong magnetic order, or give one to a crystal that really has none.", "With a U, an order of the d orbitals can distort a crystal far more than it really does."], "caution": "Some of these results are doubtful; see the notes after them.", "values": {"anisotropy_constant_MJ_per_m3": 0.68, "anisotropy_energy_meV_per_magnetic_atom": 0.71, "easy_axis": "c", "direction_is_clear_of_the_known_error": null, "anisotropy_field_T": 6.1, "magnetic_hardness_parameter": 3.3, "bound_on_the_energy_product_kJ_per_m3": 16, "spin_magnetisation_T": 0.28, "orbital_moments_μB": {"spins along c": {"Mn": -0.026}, "spins along a": {"Mn": -0.004}}}, "structure": {"cell": {"a": 6.114, "c": 8.894}, "sites": [["Cs", "4d", 0, 0.5, 0.25], ["Na", "2a", 0, 0, 0], ["Mn", "2b", 0, 0, 0.5], ["F", "4e", 0, 0, 0.26], ["F", "8h", 0.2824, 0.2824, 0]], "relaxed_in": "r²SCAN+U (U = 1.7 eV on Mn)", "starting_structure": "a calculated one from the Materials Project"}, "ground_state": {"method": "r²SCAN+U", "program": "dft", "energy_above_hull_meV_per_atom": 0, "magnetic_order": "ferromagnetic", "kind_of_order_is_decided_in_this_method": false}, "notes_on_the_results": {"notes": ["These values may be far off, even in sign, since it is an insulator whose Mn has 4 of one spin's d orbitals, and none of the other's, over 80% full.", "Spin–orbit coupling is added to the collinear state by second variation. In r²SCAN the spin moments within atomic spheres are Mn 3.28, F1 0.06 μB. This calculation leaves out the U, so its moments and gap differ from the ground state's. Without spin–orbit coupling, and on a rough k-mesh, the gap is about 1.3 eV.", "The easy axis comes out as c. Spins at right angles to it, along a, cost 0.71 meV per magnetic atom more, so K = 0.68 MJ/m³.", "In meV per magnetic atom, the energy along a less that along c is made of +0.71 from spin–orbit coupling in second variation and +0.00 from the dipolar fields between the atoms (without a sample's shape). Half the change in each element's spin–orbit energy is Cs +0.00, Na +0.00, Mn +0.77, F −0.06. That splits what two elements cause together equally between them, and would add up to the first part if second order were exact.", "Orbital moments are means over a site's atoms, projected on orthogonalised (Löwdin) atomic orbitals, in second variation, and positive where parallel to the atom's spin.", "The dipolar part is summed over the spin density of the run without spin–orbit coupling. It leaves out each atom's field on itself, taking an atom to be all the points that lie nearest to it. With touching spheres as the atoms, it would be +0.02 meV per magnetic atom, in place of +0.00.", "In its projected form, r²SCAN sees the spin density only along the direction that is being tested, so a tilt of the spins away from that direction has no exchange field.", "The finest k-mesh has 600 points, with a smearing of 0.05 eV. The directions are compared by their free energies at that smearing. The PAW data and the cutoff, of 627 eV, are the defaults of the DFT code.", "The anisotropy is for 0 K, and includes the dipolar energy. We haven't tested the orbital moments against measurements. The anisotropy belongs to the distorted crystal, and can be quite different in space group Fm-3m, with which the relaxation began.", "The remaining notes are on the crystal's structure and ground state.", "The crystal's relaxation began in space group Fm-3m with 10 atoms in the primitive cell, and didn't keep that symmetry.", "The magnetic order is undecided, since the lowest states are too close to rank with confidence.", "The gap depends on the order: in r²SCAN+U and on the same k-points, another state, with opposed spins and no net moment, has a gap that is 0.15 eV wider."]}, "run_times": {"this_property": ["r²SCAN single point (10 atoms, 75 k-points, spin-polarised): 12 s on 4 vCPUs (Intel Xeon).", "NumPy and SciPy, dipolar sum over the spin density: 8 s on 4 vCPUs (Intel Xeon).", "r²SCAN single point with force-theorem magnetic anisotropy, continued from the converged state (10 atoms, 75 k-points, 600-point k-mesh for the non-self-consistent bands, spin-polarised): 83 s on 4 vCPUs (Intel Xeon).", "Together these used 6.9 vCPU-minutes."]}}